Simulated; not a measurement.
{"formula": "C6H6N2O2S", "space_group": "P2_1/c", "property": "orbital make-up of the electronic states", "method": {"name": "r²SCAN+rVV10, with Löwdin's projections of the states", "program": "our DFT code", "known_error": "In our tests on 61 crystals, our DFT code and VASP agreed within 0.05 eV on a centre and 1 point on a share nine times in ten, but another choice of orbitals often changes a share by 10 to 60% of itself, and typically moves a centre by 0.1 eV, or by 0.3 for an early metal's d and 0.7 for a metal's p."}, "notes": ["Our DFT code projects the states on free atoms' orbitals, made orthogonal by Löwdin's method, and our own script averages over energy, so counts and shares are approximate.", "A shell's centre is the mean energy of the middle 80% of its filled states, over all its element's atoms, and its marks are the means around their 10% and 90% points. Its count includes its share of the bonds, so a formally empty shell has one too.", "Energies are from the valence-band top, and states are counted down to −12 eV. A shell may have gaps between its marks, so its centre is a mean and needn't be a level. Weight in a distant band can pull a mark far out, and the centre too.", "The shares of the highest filled and the lowest empty state are means over any states that are degenerate with them. Those within 0.3 eV can differ, since a flatter band nearby can outweigh that state.", "The rest of the states lies in shells that aren't named, such as most elements' outer s, or in no orbital, as between the atoms.", "The remaining notes are on the crystal's structure and ground state.", "In a crystal of molecules, the gap in r²SCAN+rVV10 was typically 35 to 45% narrower than by G₀W₀ in our tests."], "caution": "Some of these results are doubtful; see the notes after them.", "structure": {"cell": {"a": 8.012, "b": 9.707, "c": 9.903, "beta": 117.87}, "sites": [["C", "4e", 0.0104, 0.2055, 0.3308], ["C", "4e", 0.089, 0.7079, 0.8118], ["C", "4e", 0.2561, 0.5097, 0.6013], ["C", "4e", 0.3245, 0.118, 0.3119], ["C", "4e", 0.4282, 0.5236, 0.2107], ["C", "4e", 0.446, 0.5358, 0.6518], ["H", "4e", -0.0352, 0.2371, 0.4144], ["H", "4e", -0.0303, 0.0976, 0.3044], ["H", "4e", 0.1481, 0.5498, 0.4929], ["H", "4e", 0.3454, 0.6734, 0.9737], ["H", "4e", 0.2768, 0.509, 0.1619], ["H", "4e", 0.4944, 0.5976, 0.5864], ["O", "4e", -0.0134, 0.1288, 0.6384], ["O", "4e", 0.2726, 0.731, 0.8755], ["N", "4e", 0.193, 0.067, 0.1803], ["N", "4e", 0.4882, 0.6008, 0.1306], ["S", "4e", 0.2619, 0.2168, 0.4289]], "relaxed_in": "r²SCAN+rVV10", "starting_structure": "a measured one from the Crystallography Open Database"}, "values": {"filled_shells": {"C 2p": {"electrons_per_atom": 2.5, "centre_eV": -5.39, "lower_mark_eV": -9.3, "upper_mark_eV": -1.9}, "H 1s": {"electrons_per_atom": 0.6, "centre_eV": -6.08, "lower_mark_eV": -10.2, "upper_mark_eV": -3.0}, "O 2p": {"electrons_per_atom": 4.6, "centre_eV": -3.8, "lower_mark_eV": -8.0, "upper_mark_eV": -1.0}, "N 2p": {"electrons_per_atom": 3.6, "centre_eV": -4.18, "lower_mark_eV": -10.1, "upper_mark_eV": -0.8}, "S 3p": {"electrons_per_atom": 3.9, "centre_eV": -2.54, "lower_mark_eV": -6.6, "upper_mark_eV": -0.2}}, "shares_within_0.3_eV_of_the_valence_band_top_percent": {"S 3p": 58, "C 2p": 21, "N 2p": 15, "O 2p": 3, "H 1s": 2, "the rest": 2}, "shares_within_0.3_eV_of_the_conduction_band_bottom_percent": {"C 2p": 62, "N 2p": 31, "S 3p": 1, "the rest": 5}, "shares_of_the_highest_filled_state_percent": {"S 3p": 55, "C 2p": 27, "N 2p": 14, "H 1s": 2, "O 2p": 1, "the rest": 2}, "shares_of_the_lowest_empty_state_percent": {"C 2p": 62, "N 2p": 31, "S 3p": 1, "the rest": 6}}, "ground_state": {"method": "r²SCAN+rVV10", "program": "our DFT code", "energy_above_hull_meV_per_atom": 224, "magnetic_order": "none"}, "notes_on_the_results": {"notes": ["What a shell has below the lowest energy that is counted, as in the 2s bands of N, O and F, is left out, so its count can be short. That limit may run through a band here, so the marks and centres of H 1s and N 2p may depend on it.", "The remaining notes are on the crystal's structure and ground state.", "Its volume ends 7% smaller than in the measured structure from which it began. The calculation leaves out thermal and zero-point expansion."]}, "run_times": {"this_property": ["Our DFT code, r²SCAN+rVV10 single point with density of states (68 atoms, 36 k-points, 336-point k-mesh for the density of states): 4.5 min on 16 vCPUs (Intel Xeon)."]}}